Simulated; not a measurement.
{"formula": "Mg3Bi2", "space_group": "P-3m1", "property": "surface energy and band edges", "of": {"face": "(1 0 -1 1)", "termination": "Mg, with Bi at 0.65 Å beneath it as cut"}, "method": {"name": "r²SCAN+rVV10 on a slab, with HSE06 for the band edges that are marked so", "program": "dft", "known_error": "In our tests on ten faces, ionisation energies were on average 0.4 eV off in HSE06 and 0.8 in r²SCAN, and up to 1.1 and 1.7 too low (MgO), and seven faces' affinities 0.3 and 0.4 eV off on average, and up to 0.9 and 1.2; the surface energy is untested."}, "notes": ["The cut breaks 10.2 Mg–Bi (2.90 to 3.15 Å) and 2.6 Mg–Mg (3.29 Å) bonds per nm², for the two new faces together.", "The Mg–Mg pairs were taken for bonds by their distances alone. Here those atoms are at most weakly bonded to each other, so those pairs are better read as contacts.", "The slab is bare and stoichiometric. A learned potential (PET-OMat) chose its cut and starting positions, from which r²SCAN+rVV10 relaxed it, with its middle held. A reconstruction may have been missed.", "The remaining notes are on the crystal's structure and ground state.", "Without spin–orbit coupling, the gap in r²SCAN+rVV10 of a compound of Pb, Bi or Po can be far wider than the real one, as it is in PbTe and Bi₂Te₃.", "With spin–orbit coupling a gap in r²SCAN+rVV10 is usually too narrow, so it needn't be nearer the real one than the gap without."], "caution": "Some of these results are doubtful; see the notes after them.", "structure": {"cell": {"a": 4.647, "c": 7.373}, "sites": [["Mg", "1a", 0, 0, 0], ["Mg", "2d", "1/3", "2/3", 0.3711], ["Bi", "2d", "1/3", "2/3", 0.7773]], "relaxed_in": "r²SCAN+rVV10", "starting_structure": "a calculated one from the Materials Project", "slab": {"atoms": 30, "thickness_A": 21.2, "surface_cell": {"a": 4.65, "b": 8.72, "gamma": 74.5}}}, "values": {"surface_energy_J_per_m2": 0.46, "ionisation_energy_eV": 3.62, "electron_affinity_eV": 3.36, "ionisation_energy_hse06_eV": 3.65, "electron_affinity_hse06_eV": 3.41, "gap_at_face_eV": 0.26, "tensile_surface_stress_averaged_over_directions_N_per_m": 0.8, "outer_atoms_move_out_from_slab_middle_A": {"Mg": -0.26}}, "ground_state": {"method": "r²SCAN+rVV10", "program": "dft", "energy_above_hull_meV_per_atom": 0, "magnetic_order": "none"}, "notes_on_the_results": {"notes": ["The values leave out spin–orbit coupling, which takes the crystal's gap from 0.26 to 0.00 eV, and can move both band edges. If it inverts the bands, the real face may have states that cross the gap."]}, "run_times": {"this_property": ["The learned potential PET-OMat, first guess at the structure, which DFT may not use (5 atoms): 8 s on 4 vCPUs (Intel Xeon).", "The learned potential PET-OMat, screening and relaxations of candidate slabs, 3 runs (at most 128 atoms): from 29 s (1 face) to 2.6 min (12 faces) on 16 vCPUs, summing to 4.4 min.", "r²SCAN+rVV10 relaxation in a fixed cell, 7 runs (cell with vacuum): from 7 s (15 atoms, 25 k-points, 2 steps) to 33 s (30 atoms, 15 k-points, 5 steps) on 16 vCPUs (AMD EPYC), summing to 2.2 min.", "r²SCAN+rVV10 relaxation in a fixed cell (10 atoms, 25 k-points, cell with vacuum, 3 steps): 11 s on 4 vCPUs (AMD EPYC).", "r²SCAN+rVV10 single point, 7 runs: from 8 s (10 atoms, 140 k-points) to 24 s (30 atoms, 28 k-points, cell with vacuum) on 16 vCPUs (AMD EPYC), summing to 2.0 min.", "r²SCAN+rVV10 single point, 9 runs: from 5 s (5 atoms, 245 k-points) to 22 s (20 atoms, 8 k-points, cell with vacuum) on 4 vCPUs (AMD EPYC), summing to 2.0 min.", "r²SCAN+rVV10 single point with band energies, 4 runs (cell with vacuum): from 9 s (15 atoms, 49 k-points, bands at 12 k-points) to 42 s (30 atoms, 28 k-points, bands at 29 k-points) on 16 vCPUs (AMD EPYC), summing to 2.1 min.", "r²SCAN+rVV10 single point with band energies, 2 runs (5 atoms, bands at 1 k-point): 6 s (144 k-points) and 6 s (196 k-points) on 4 vCPUs (AMD EPYC).", "HSE06 single point with band energies, 4 runs (5 atoms, 144 k-points): from 14 s (bands at 2 k-points) to 20 s (bands at 4 k-points) on 16 vCPUs (AMD EPYC), summing to 69 s.", "HSE06 single point, 4 runs (cell with vacuum): from 34 s (10 atoms, 16 k-points) to 9.7 min (20 atoms, 8 k-points) on 16 vCPUs (AMD EPYC), summing to 25 min.", "Together these used 9.9 vCPU-hours.", "These runs were for 4 cuts of its faces together."]}}